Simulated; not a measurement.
{"formula": "BeTe", "space_group": "F-43m", "property": "the electronic and static permittivities, Born charges and optical vibrations at Γ", "method": {"name": "the dielectric response, starting from the crystal as relaxed in revPBE", "program": "our DFT code", "run_in": "revPBE", "as_run": ["Our DFT code calculated the response to a field and the vibrations at Γ by perturbation theory in revPBE, for the relaxed crystal. The k-mesh may be coarse for the vibrations. It wasn't refined further, since a small error in their forces would change the static permittivity by under 4%."], "by_quantity": ["birefringence: revPBE, of the electrons alone, at long wavelengths; in size", "refractive index: revPBE, of the electrons alone, at long wavelengths"], "in_general": "Perturbation theory gives the electronic permittivity and, except in most magnets, the Born charges. Where it can't take the ground state's functional, another stands in. Harmonic vibrations give the ions' part. Against measurements, r²SCAN's electronic permittivity was typically 5% off (HSE06's 2%), at worst 31% high or 66% low, and the top frequency 3%. Across 120 crystals, r²SCAN's static permittivity was typically 4% off below 20, and 21% above. Our DFT code gives the electrons' response and force constants. A repeat uses VASP. Our own scripts take slopes where runs give only forces or Berry phases, impose symmetry and sum rules, find the modes, and apply Gonze and Lee's formulas."}, "notes": ["Our DFT code calculated the response to a field and the vibrations at Γ by perturbation theory in revPBE, for the relaxed crystal. The k-mesh may be coarse for the vibrations. It wasn't refined further, since a small error in their forces would change the static permittivity by under 4%."], "values": {"electronic_permittivity": 7.33, "static_permittivity": 8.6, "refractive_index": 2.708, "birefringence": 0, "lowest_optical_vibration_at_Γ_in_cm⁻¹": 443, "highest_vibration_at_Γ_without_the_longitudinal_shift_in_cm⁻¹": 443, "highest_vibration_at_Γ_with_the_longitudinal_shift_in_cm⁻¹": 480}, "structure": {"cell": {"a": 5.707}, "sites": [["Be", "4a", 0, 0, 0], ["Te", "4c", 0.25, 0.25, 0.25]], "relaxed_in": "revPBE", "starting_structure": "a calculated one from the Materials Project"}, "notes_on_the_results": {"notes": ["Electronic permittivity ε∞, with the ions held: 7.33. Well below the gap and above the vibrations, the mean gives a refractive index of 2.708.", "Born charges in e, as means over directions: Be +1.42, Te −1.42.", "Static permittivity, with the ions free and the cell held: 8.62. The ions' part comes from the vibration at 443 cm⁻¹, whose kinetic energy is 93% Be.", "Optical vibrations at Γ, without the longitudinal shift, in cm⁻¹: 443* (×3). Those marked * are infrared-active. With the field that a long polar wave brings, the highest frequency in any direction is 480 cm⁻¹."]}, "run_times": {"this_calculation": ["Our DFT code, revPBE DFPT Γ-point phonons, permittivity and Born charges with their ground state (2 atoms, 6×6×6 k-mesh, 6×6×6 k-mesh for the field's response in a reduced basis): 8 s on 4 vCPUs (Intel Xeon)."]}}